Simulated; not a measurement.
{"formula": "B4C", "space_group": "Cm", "property": "surface energy and band edges", "of": {"face": "(1 1 -1)", "terminations": ["C, with 2 B at 0.45 Å and 2 B at 0.85 Å beneath it as cut", "BC, with B at 0.24 Å beneath it as cut"]}, "method": {"name": "r²SCAN on a slab", "program": "dft"}, "notes": ["The cut breaks 20.7 B–B (1.75 to 1.80 Å) and 13.8 B–C (1.61 to 1.76 Å) bonds per nm², for the two new faces together.", "The slab's two sides differ, so its energy and stress are their means, and any pair of numbers is in the order of the terminations.", "The slab is bare and stoichiometric. A learned potential (PET-OMat) chose its cut.", "The remaining notes are on the crystal's structure and ground state.", "The gap in r²SCAN is typically 20 to 30% too narrow, by our tests."], "caution": "Some of these results are doubtful; see the notes after them.", "structure": {"cell": {"a": 8.753, "b": 5.594, "c": 5.045, "beta": 118.8}, "sites": [["B", "2a", 0, 0, 0], ["B", "2a", 0.1852, 0, 0.6568], ["B", "2a", 0.3834, 0, 0.6312], ["B", "2a", 0.6939, 0, 0.8083], ["B", "4b", 0.0249, 0.1625, 0.324], ["B", "4b", 0.1327, 0.2568, 0.1185], ["B", "4b", 0.2509, 0.2543, 0.5141], ["B", "4b", 0.3566, 0.161, 0.304], ["C", "2a", 0.1965, 0, 0.9944], ["C", "2a", 0.5729, 0, 0.9232], ["C", "2a", 0.8177, 0, 0.701]], "relaxed_in": "r²SCAN", "starting_structure": "a calculated one from the Alexandria database", "slab": {"atoms": 75, "thickness_A": 18.7, "surface_cell": {"a": 5.19, "b": 5.58, "gamma": 88.6}}}, "values": {"mean_surface_energy_J_per_m2": null, "ionisation_energy_eV": null, "electron_affinity_eV": null}, "ground_state": {"method": "r²SCAN", "program": "dft", "energy_above_hull_meV_per_atom": 0, "magnetic_order": "none"}, "notes_on_the_results": {"notes": ["As cut, the slab has an electric field inside, from a polar cut or from charge that passes between its sides, and it wasn't relaxed. Another termination of this face needn't have one. Such a field tilts a slab's levels, and makes its energy depend on its thickness. So its figures are unreliable, and none is given as a value."], "on_the_method": {"known_error": "None applies, since it gives no value."}}, "run_times": {"this_property": ["The learned potential PET-OMat, first guess at the structure, which DFT may not use (15 atoms): 10 s on 4 vCPUs (Intel Xeon).", "The learned potential PET-OMat, screening and relaxations of candidate slabs, 5 runs (at most 128 atoms): from 3.1 min (1 face) to 14 min (12 faces) on 16 vCPUs (AMD EPYC), summing to 30 min.", "r²SCAN single point, 27 runs: from 3 s (30 atoms, 56 k-points) to 17 min (150 atoms, 60 k-points, cell with vacuum) on 16 vCPUs, summing to 59 min.", "r²SCAN single point, 6 runs: from 5 s (15 atoms, 96 k-points) to 25 s (45 atoms, 16 k-points, cell with vacuum) on 4 vCPUs (AMD EPYC), summing to 61 s.", "r²SCAN relaxation in a fixed cell, 3 runs (cell with vacuum): from 1.8 min (45 atoms, 49 k-points, 5 steps) to 2.5 min (75 atoms, 49 k-points, 4 steps) on 16 vCPUs (AMD EPYC), summing to 6.1 min.", "HSE06 single point with band energies (15 atoms, 60 k-points, bands at 4 k-points): 17 s on 16 vCPUs (AMD EPYC).", "r²SCAN single point with band energies, 2 runs (15 atoms, 60 k-points, bands at 1 k-point): 5 s each on 4 vCPUs (AMD EPYC).", "HSE06 single point (45 atoms, 16 k-points, cell with vacuum): 4.4 min on 16 vCPUs (AMD EPYC).", "Together these used 27 vCPU-hours.", "These runs were for 8 cuts of its faces together."]}}